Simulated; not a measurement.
{"film": "amorphous In–Ga–Zn oxide (In:Ga:Zn = 3:1:2)", "defect": "one H in an oxygen vacancy", "method": "Plane-wave PAW DFT in VASP 6.6.1, with the potentials In_d, Ga_d_GW, Zn, O and H, at 450 eV, in a periodic amorphous cell of about 72 metal atoms, made self-consistent at the one k-point (¼, ¼, ¼). Each run begins with a rough one in PBEsol, which in a charged cell gives a BRMIX warning, as it starts from neutral atoms. Every run is a single point at a structure that r²SCAN relaxed in our DFT code, in a cell that a learned potential had quenched. A defect's structure is a minimum from a search about one site. It needn't be the lowest there, nor its charge the stable one. The cell has one defect for about 100 O, and a uniform background cancels any charge. Its O are matched to the perfect film's by the least movement, which also names any vacant site, and a distance from the defect is from the nearest of that site and its H. r²SCAN and LAK are meta-GGAs, and HSE06 is a screened hybrid. A quadrupole coupling, as NMR sees it, is C_Q = eQV_zz/h, where V_zz is the largest principal value in size of the electric field gradient at the nucleus, with the atoms at rest and no spin. η is that tensor's asymmetry, from 0 to 1, and near 1 the sign of C_Q means little. Q is 2.85783 for ²H, −25.58 for ¹⁷O, 772 for ¹¹⁵In, 107 for ⁷¹Ga and 122 for ⁶⁷Zn, in mb (Pyykkö, Mol. Phys. 116, 1328, 2018), the last good to 8%. The cores are frozen, so their polarisation is left out. The atoms described are any H, any hydroxyl's O, the nearest metal to any H on metal and, where electrons are trapped, the nearby metal or pair of metals whose spheres gain most s electrons in r²SCAN. Beside an H, those must also match the metals that hold the electrons in our DFT code. If that leaves no O or no metal, the most changed one is added, which is that within 4 Å whose 1s level the defect moves most, up or down. In, Ga and Zn count as bonded to O within 2.65, 2.35 and 2.5 Å, and to H within 2.45, 2.2 and 2.25, and H to O within 1.3.", "film's_making": "The film is modelled by 7 cubic, periodic and stoichiometric cells of 168 atoms, with no surface and no hydrogen of their own. A learned potential cooled each from a melt, at 10 K/ps from 1,900 to 700 K, at no pressure. 1 more of this film's cells was dropped for beginning to crystallise. r²SCAN relaxed the cells to zero pressure, though a cube keeps a shear stress of about 1 GPa, and aged them: it put a vacancy (neutral, and +2) or a proton at each O, or a hydride beside each metal atom, relaxed, undid that and relaxed again, and kept any form that was over 0.04 eV lower with no O–O or metal–metal bond. A wider search can still find lower ones. A sputtered or ALD film isn't made so, and its structure may differ.", "known_errors": "Against PySCF's r²SCAN with all electrons in 11 small molecules, the gradients at In, Ga and Zn were on average 10 to 12% too small with the usual potentials, and 2 to 4% with semicore ones, which free the next s and p shells. With either they were about 4% too small at O, and 3% too large at H. In four cells of amorphous InGaZnO₄, semicore potentials raised In's by 10%, Ga's by 9% and Zn's by 4%. No value here is corrected for that. In five defects' cells with the usual potentials, a cutoff of 600 eV or four k-points moved an element's in r²SCAN by under 1% on average. No larger cell was tried, and no second code has repeated a film.", "lab_check": "Against seven measured couplings of Zn, Ga and O in crystalline oxides and hydroxides, r²SCAN's median miss was 20%, which misses our bar of 15%, LAK's 20% and HSE06's 18%. r²SCAN's were 20 to 26% too small at three Ga, 43% at the one Zn, and up to 17% too large at three O. With semicore potentials, which we tried afterwards, its median miss was 18%. We found none at In or H, or in a film.", "series": "Quadrupole couplings: single H atoms in oxygen vacancies in amorphous In–Ga–Zn oxide (In:Ga:Zn = 3:1:2)", "cell": {"name": "cell 4, site 139", "atoms_with_no_defect": "In36 Ga12 Zn24 O96", "side_Å": 12.93, "film's_density_g/cm³": 6.19}, "charge": "−1", "hydrogen_is": "H on metal", "metals_about_the_vacant_site_in_the_perfect_film": "InGaZn2", "atoms_within_4_Å_of_the_defect_or_described_below,_by_their_numbers_in_this_cell,_xyz_in_Å": "the vacant site: 0.81 0.96 -2.52; H 167: 0.00 0.00 0.00; Ga 42: 2.00 0.91 -3.48; In 32: 1.53 0.33 -0.95; Zn 59: -0.85 1.77 0.30; O 153: -2.01 -1.41 0.41; O 99: 0.97 2.34 0.00; O 158: 1.57 2.51 -4.41; O 118: 1.30 -0.20 -4.88; Ga 47: -1.56 -0.75 2.07; O 105: -1.94 1.31 -1.38; Zn 56: 1.12 3.47 -1.49; O 91: -1.35 1.10 2.13; O 150: 2.58 -0.92 0.64; O 140: 1.23 -1.89 -1.75; Zn 62: -0.34 2.95 -4.27; Zn 64: -2.02 0.35 -3.12; O 102: -1.34 1.26 -4.73; O 104: 0.15 -1.45 2.74; O 81: -0.45 3.82 -2.55; In 6: -0.68 -2.63 -1.55; O 101: 2.84 3.53 -2.24; O 117: 3.83 0.51 -3.82; O 113: 3.52 1.20 -0.60; In 28: 2.09 -0.62 2.62; Zn 61: 2.31 -2.64 -0.24; In 29: -3.50 0.19 -0.44; Zn 60: 0.37 0.97 -6.05; O 165: -1.70 -1.50 -3.09; O 127: 1.60 1.47 2.91; Zn 52: -2.26 3.16 -1.96; O 77: 0.58 -3.78 0.25; Zn 68: 1.93 3.00 1.54", "about_this_form": ["In r²SCAN this form's highest filled level lies over the conduction edge or within 0.3 eV of it, so in a larger cell the band may take its electrons.", "Its H is bonded as at charge +1, and metals nearby trap the two further electrons. Except in Ga-rich films with no In, such forms nearly always lie over their site's form at +1 in HSE06, even with the Fermi level at the conduction edge."], "nuclei": [{"nucleus": "²H of atom 167", "is": "an H on metal", "neighbours_(and_how_many_O_each_metal_has)": "In at 1.83 Å (4 O), Zn at 1.99 Å (4 O); nearest O at 2.49 and 2.53 Å", "C_Q_MHz": {"r²SCAN": 0.04, "LAK": 0.042, "HSE06": 0.041}, "η": {"r²SCAN": 0.51, "LAK": 0.51, "HSE06": 0.52}}, {"nucleus": "¹⁷O of atom 99", "is": "the most changed O within 4 Å", "neighbours_(and_how_many_O_each_metal_has)": "Zn at 1.87 Å (4 O), Zn at 1.93 Å (4 O), Zn at 1.93 Å (4 O), In at 2.29 Å (4 O)", "from_the_defect_Å": 2.53, "in_the_perfect_film": "Zn at 1.94 Å (4 O), Zn at 1.96 Å (4 O), Zn at 1.98 Å (4 O), In at 2.13 Å (5 O)", "moved_from_there_Å": 0.33, "in_the_perfect_film_in_r²SCAN": {"C_Q_MHz": -1.83, "η": 0.18}, "C_Q_MHz": {"r²SCAN": 1.73, "LAK": 1.69, "HSE06": 1.79}, "η": {"r²SCAN": 0.5, "LAK": 0.49, "HSE06": 0.45}}, {"nucleus": "¹¹⁵In of atom 32", "is": "a metal with a share of the trapped electrons", "neighbours": "O at 2.20, 2.28, 2.29 and 2.38 Å; H at 1.83 Å; nearest metal Ga at 2.63 Å", "from_the_defect_Å": 1.83, "in_the_perfect_film": "O at 2.10, 2.11, 2.12, 2.12 and 2.13 Å; nearest metal Zn at 2.94 Å", "moved_from_there_Å": 0.27, "s_electrons_gained_in_r²SCAN": 0.08, "in_the_perfect_film_in_r²SCAN": {"C_Q_MHz": 311, "η": 0.12}, "C_Q_MHz": {"r²SCAN": -360, "LAK": -364, "HSE06": -377}, "η": {"r²SCAN": 0.52, "LAK": 0.53, "HSE06": 0.52}}, {"nucleus": "⁷¹Ga of atom 42", "is": "a metal with a share of the trapped electrons", "neighbours": "O at 1.90, 1.91 and 1.92 Å; nearest metal In at 2.63 Å", "from_the_defect_Å": 1.53, "in_the_perfect_film": "O at 1.84, 1.85, 1.87 and 1.88 Å; nearest metal Zn at 2.92 Å", "moved_from_there_Å": 0.45, "s_electrons_gained_in_r²SCAN": 0.13, "in_the_perfect_film_in_r²SCAN": {"C_Q_MHz": -14.2, "η": 0.57}, "C_Q_MHz": {"r²SCAN": -22.2, "LAK": -24.0, "HSE06": -23.2}, "η": {"r²SCAN": 0.59, "LAK": 0.55, "HSE06": 0.57}}], "other_atoms_within_4_Å": {"columns": "the atom (and its neighbours), its distance from the defect in Å, C_Q in MHz in the perfect film in r²SCAN, the same here in r²SCAN, LAK and HSE06, and η here in r²SCAN", "rows": ["Zn 59 (4 O and 1 H, was 4 O) 1.99 14.9 10.1 10.1 10.2 0.95", "O 153 (In2Ga, was In3Ga) 2.49 -3.23 -3.24 -3.18 -3.30 0.58", "O 158 (Ga2Zn, was InGa2Zn) 2.56 4.27 4.45 4.23 4.62 0.14", "O 118 (Ga2Zn) 2.68 2.40 3.44 3.14 3.57 0.42", "Ga 47 (4 O, was 5 O) 2.70 23.2 20.6 20.8 21.3 0.34", "O 105 (InZn3) 2.72 -2.63 3.26 3.09 3.38 0.74", "Zn 56 (4 O) 2.73 24.5 45.9 46.8 46.5 0.14", "O 91 (In2GaZn) 2.76 4.25 3.20 3.09 3.26 0.29", "O 150 (In3Zn) 2.81 1.38 -1.88 -1.75 -2.01 0.56", "O 140 (In3Zn) 2.86 3.22 2.36 2.19 2.59 0.60", "Zn 62 (4 O) 2.89 12.9 -13.1 -13.2 -13.4 0.90", "Zn 64 (4 O) 2.96 -19.2 28.7 29.4 29.2 0.35", "O 102 (InZn3) 3.10 3.37 4.71 4.45 4.88 0.28", "O 104 (In3Ga) 3.10 -3.33 -3.08 -2.92 -3.21 0.07", "O 81 (GaZn3) 3.12 3.18 -3.06 -2.93 -3.19 0.86", "In 6 (5 O, was 6 O) 3.13 -306 -432 -429 -457 0.80", "O 101 (Ga2Zn) 3.29 4.10 5.31 5.10 5.42 0.37", "O 117 (In2Ga) 3.32 6.13 5.71 5.34 5.90 0.09", "O 113 (In2Ga) 3.33 4.87 4.89 4.50 5.12 0.25", "In 28 (5 O) 3.41 -142 -145 -143 -155 0.97", "Zn 61 (5 O) 3.51 -19.1 -19.9 -20.3 -20.6 0.69", "In 29 (6 O) 3.53 -185 -181 -180 -192 0.67", "Zn 60 (4 O) 3.56 23.0 -26.1 -26.4 -27.0 0.97", "O 165 (InZn2) 3.57 3.06 4.05 3.70 4.26 0.05", "O 127 (In2Zn2) 3.64 -2.65 2.24 -2.13 2.40 0.94", "Zn 52 (4 O) 3.82 -22.4 23.3 23.8 23.6 0.69", "O 77 (In3Zn) 3.83 3.60 3.77 3.49 4.01 0.84", "Zn 68 (4 O) 3.88 18.0 15.0 15.3 15.5 0.85"]}, "run_times": ["r²SCAN ground state, with core levels and field gradients, in VASP, 2 runs (168 atoms): 711 to 1,009 s each on 16 vCPUs (Intel Xeon).", "LAK ground state, with core levels and field gradients, in VASP (168 atoms): 612 s on 16 vCPUs (AMD EPYC).", "HSE06 ground state, with core levels and field gradients, in VASP (168 atoms): 4,171 s on 16 vCPUs (AMD EPYC)."]}